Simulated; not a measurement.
{"formula": "SrSeF", "space_group": "Immm", "property": "plasma frequency and Fermi velocity", "method": {"name": "r²SCAN", "program": "The DFT code and BoltzTraP2 26.3.1", "known_error": "In our tests on 28 metals, its plasma frequencies missed the measured ones by 13% in the median and were mostly too high, most of all in the magnets Fe and FeSn, at 1.7 and 2.6 times the measured."}, "notes": ["BoltzTraP2 interpolated the bands from 645 irreducible k-points. The sums over the Fermi surface are at 300 K, without spin–orbit coupling. The plasma frequency is Drude's, unscreened. All electrons are taken to have one mean free path λ, which isn't calculated. Correlations that make electrons heavier are left out."], "caution": "Some of these results are doubtful; see the notes after them.", "structure": {"cell": {"a": 4.136, "b": 5.139, "c": 12.513}, "sites": [["Sr", "4i", 0, 0, 0.3383], ["Se", "4g", 0, 0.2296, 0], ["F", "4j", 0.5, 0, 0.2319]], "relaxed_in": "r²SCAN", "starting_structure": "a calculated one from the Alexandria database"}, "values": {"plasma_frequency_eV": 0.83, "rms_fermi_velocity_1e5_m_per_s": 2.8, "resistivity_times_mean_free_path_1e-16_ohm_m2": 249, "lowest_plasma_frequency_eV": 0.06, "highest_plasma_frequency_eV": 1.37, "resistivity_times_mean_free_path_along_best_axis_1e-16_ohm_m2": 101, "resistivity_times_mean_free_path_along_worst_axis_1e-16_ohm_m2": null}, "ground_state": {"method": "r²SCAN", "program": "dft", "energy_above_hull_meV_per_atom": 111, "magnetic_order": "none"}, "notes_on_the_results": {"notes": ["The plasma frequency is 1.37 eV along b, 0.42 along a and 0.06 along c, with a root mean square of 0.83. On their own k-mesh, these sums have 0.074 states per eV and atom at the Fermi level.", "The resistivity times λ is 101 × 10⁻¹⁶ Ω m² along b, 477 along a and 18000 along c, with a harmonic mean of 249. A product of over 999 isn't given as a value, since it is only rough, and the k-mesh's noise can make it far too low.", "A plasma frequency under 0.2 eV may be mostly the k-mesh's noise.", "In this method it has few carriers, whose number rests on a slight overlap of the bands, so these figures are only rough.", "The remaining notes are on the crystal's structure and ground state.", "The ground state's bands, in r²SCAN, touch or overlap only slightly, and that functional can close a real gap."]}, "run_times": {"this_property": ["r²SCAN single point with band energies (6 atoms, 320 k-points, bands at 98 k-points): 17 s on 4 vCPUs (AMD EPYC).", "r²SCAN single point with band energies, 4 runs (6 atoms, 320 k-points): from 10 s (bands at 645 k-points) to 16 s (bands at 249 k-points) on 16 vCPUs, summing to 48 s.", "BoltzTraP2, band interpolation and Boltzmann transport, 3 runs (6 atoms, 2 bands): from 3 s (249 irreducible k-points) to 5 s (645 irreducible k-points) on 4 vCPUs (AMD EPYC), summing to 12 s.", "Together these used 15 vCPU-minutes."]}}